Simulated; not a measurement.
{"formula": "Nb2Au", "space_group": "Fmmm", "property": "Bader charges", "method": {"name": "r²SCAN, with Bader's analysis of the density", "program": "our DFT code", "known_error": "In our tests on over 100 crystals, our DFT code's and VASP's mean charges of an element differed by 0.01 e in the median, and by about 0.3 e at most, in perchlorates, where our DFT code's match a calculation with all the electrons."}, "notes": ["A Bader charge is not an oxidation state: in a salt it's usually smaller, and in an alloy it also counts how the atoms share the space.", "Our own script averages the atoms' charges, and gives any maximum of the density on a bond between two like atoms of a non-metal or metalloid to those atoms.", "Electrons between the atoms, as in an electride, count as an atom's unless the density has a maximum there.", "The values leave out spin–orbit coupling."], "values": {"mean_charges_e": {"Nb": 0.44, "Au": -0.88}, "mean_basin_volumes_Å3": {"Nb": 16.4, "Au": 20.1}}, "structure": {"cell": {"a": 3.607, "b": 4.295, "c": 13.634}, "sites": [["Nb", "8i", 0, 0, 0.3335], ["Au", "4a", 0, 0, 0]], "relaxed_in": "r²SCAN", "starting_structure": "a calculated one from the Alexandria database"}, "ground_state": {"method": "r²SCAN", "program": "our DFT code", "energy_above_hull_meV_per_atom": 8, "magnetic_order": "none"}, "run_times": {"this_property": ["Our DFT code, r²SCAN single point with Bader charges (3 atoms, 3,888 k-points): 20 s on 4 vCPUs (AMD EPYC)."]}}